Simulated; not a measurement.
{"formula": "ZnScMo3O8", "space_group": "Cc", "property": "band gap", "method": {"name": "HSE06, without phonons or spin–orbit coupling", "program": "dft", "known_error": "In our one test on a magnet of a 4d or 5d metal HSE06's gap was about 2 eV wider than the measured one, and in 44 magnetic insulators of 3d metals it missed by 0.7 eV on average."}, "notes": ["Those differ slightly, which adds to the error of any difference between the runs, and can by itself fail a check.", "Whether the gap is direct is judged in the zone of the magnetic cell, which is twice as large as the crystal's primitive cell and folds its bands.", "An atomic sphere holds only a third to three quarters of a 4d or 5d ion's spin.", "The remaining notes are on the crystal's structure and ground state.", "The gap in r²SCAN+U may be too narrow, but a U on Mo or W can also open a gap in a crystal that is really a metal.", "r²SCAN+U can choose the wrong magnetic order, or give one to a crystal that really has none.", "With a U, an order of the d orbitals can distort a crystal far more than it really does."], "caution": "Some of these results are doubtful; see the notes after them.", "values": {"band_gap_eV": 1.55, "gap_type": "indirect", "least_direct_gap_eV": 1.61, "sizes_of_the_largest_moments_within_atomic_spheres_μB": {"Mo": 1.56}}, "structure": {"cell": {"a": 6.078, "b": 10.665, "c": 9.732, "beta": 90.52}, "sites": [["Zn", "4a", 0, 0.165, 0], ["Sc", "4a", 0.0054, 0.1682, 0.6017], ["Mo", "4a", 0.2354, 0.4203, 0.8175], ["Mo", "4a", 0.2381, 0.0865, 0.3234], ["Mo", "4a", 0.4983, 0.1624, 0.8185], ["O", "4a", 0.0055, 0.3304, 0.7179], ["O", "4a", 0.2202, 0.2489, 0.4521], ["O", "4a", 0.2516, 0.0876, 0.7195], ["O", "4a", 0.2538, 0.4144, 0.2208], ["O", "4a", 0.2745, 0.26, 0.9446], ["O", "4a", 0.4829, 0.484, 0.9534], ["O", "4a", 0.4837, 0.3296, 0.7009], ["O", "4a", 0.4905, 0.0005, 0.9324]], "relaxed_in": "r²SCAN+U (U = 2.7 eV on Mo)", "starting_structure": "a calculated one from the Materials Project"}, "ground_state": {"method": "r²SCAN+U", "program": "dft", "energy_above_hull_meV_per_atom": 63, "band_gap_eV": 1.37, "magnetic_order": "antiferromagnetic", "kind_of_order_is_decided_in_this_method": false}, "notes_on_the_results": {"notes": ["HSE06 can hold up moments and open a false gap in a compound of a 4d or 5d metal that is really a metal, as many ruthenates and molybdates are.", "The remaining notes are on the crystal's structure and ground state.", "The crystal's relaxation began in space group P6_3mc with 26 atoms in the primitive cell, and didn't keep that symmetry.", "The magnetic order is undecided, since the lowest states are too close to rank with confidence.", "Against the structure on which the magnetic orders were first compared, the lowest one's relaxation strains the crystal by up to 2.9% and shifts atoms by up to 0.06 Å.", "A U works against bonds between atoms of Mo or W, and favours moments in their place: in our tests with r²SCAN, it removed the pairs of MoO₂'s measured structure, and took the real La₂Mo₂O₇ from 9 to 67 meV per atom above the hull. Here such atoms have moments and lie near enough to bond, so those moments, the structure and any gap may be false, and the crystal may seem more stable than it is."]}, "run_times": {"this_property": ["HSE06 single point with band energies (52 atoms, 12 k-points, bands at 3 k-points, spin-polarised): 4.1 min on 32 vCPUs (AMD EPYC).", "PBEsol+U single point, 2 runs (52 atoms, 4 k-points, spin-polarised): 16 to 33 s each on 4 vCPUs (AMD EPYC).", "PBEsol+U search for the lowest filling of the orbitals (52 atoms, 4 k-points, spin-polarised, light settings): 2.3 min on 16 vCPUs (Intel Xeon).", "HSE06 single point with band energies (52 atoms, 12 k-points, bands at 3 k-points, spin-polarised): 15 min on 32 vCPUs (AMD EPYC).", "Together these used 11 vCPU-hours."]}}